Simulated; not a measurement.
{"formula": "Sn3MoF9", "space_group": "Cc", "property": "refractive index and optical absorption", "method": {"name": "r²SCAN+U by independent particles, moved to HSE06's gap, without excitons, local fields, phonons or spin–orbit coupling", "program": "dft", "known_error": "We have no test on magnets, and in our tests on 54 other crystals with direct gaps over 1.2 eV, it missed the refractive index measured below the gap by 3% on average."}, "notes": ["In a magnet one shift for all transitions is crude, and those within an ion's own shell, which colour many such crystals, are missing.", "Spin–orbit coupling, which is left out, may change the gap and this spectrum.", "The onsets share the error of HSE06's gap. In our one test on a magnet of a 4d or 5d metal HSE06's gap was about 2 eV wider than the measured one, and in 44 magnetic insulators of 3d metals it missed by 0.7 eV on average.", "The remaining notes are on the crystal's structure and ground state.", "The gap in r²SCAN+U may be too narrow, but a U on Mo or W can also open a gap in a crystal that is really a metal.", "r²SCAN+U can choose the wrong magnetic order, or give one to a crystal that really has none."], "caution": "The crystal's structure or ground state is in some doubt; see the notes after the results.", "values": {"refractive_index_at_long_wavelengths": 1.72, "electronic_permittivity": 2.94, "refractive_index_at_589_nm": 1.78, "refractive_index_at_589_nm_by_polarisation": {"at 52° from c": 1.73, "at 33° from a": 1.76, "along b": 1.85}, "birefringence_at_long_wavelengths": 0.078, "birefringence_at_589_nm": 0.119, "abbe_number": 14, "onset_of_direct_absorption_at_1_per_μm_eV": 3.33, "onset_above_band_gap_eV": 0.16, "onset_of_direct_absorption_at_10_per_μm_eV": 3.95, "direct_absorption_at_589_nm_per_μm": 0, "efficiency_of_an_ideal_solar_cell_0.5_μm_thick_by_direct_absorption_percent": 2.0}, "structure": {"cell": {"a": 11.619, "b": 7.524, "c": 12.498, "beta": 108.96}, "sites": [["Sn", "4a", 0, 0.2072, 0], ["Sn", "4a", 0.132, 0.1318, 0.3252], ["Sn", "4a", 0.4921, 0.1912, 1.0405], ["Mo", "4a", 0.3102, 0.5482, 0.678], ["F", "4a", 0.0386, 0.2693, 0.1743], ["F", "4a", 0.2006, 0.2767, 0.0618], ["F", "4a", 0.0737, 0.0518, 0.5492], ["F", "4a", 0.1605, 0.379, 0.6569], ["F", "4a", 0.2696, 0.3208, 0.3062], ["F", "4a", 0.3558, 0.4286, 0.548], ["F", "4a", 0.4617, 0.2962, 0.1964], ["F", "4a", 0.6008, 0.1644, 0.9224], ["F", "4a", 0.4302, 0.3994, 0.8066]], "relaxed_in": "r²SCAN+U (U = 2.7 eV on Mo)", "starting_structure": "a calculated one from the Alexandria database"}, "ground_state": {"method": "r²SCAN+U", "program": "dft", "energy_above_hull_meV_per_atom": 38, "magnetic_order": "ferromagnetic", "kind_of_order_is_decided_in_this_method": false}, "notes_on_the_results": {"notes": ["Every transition is moved down by 0.05 eV, which makes the least direct gap 3.18 eV, as in HSE06. That is also its band gap, to within 0.02 eV.", "The transition across r²SCAN+U's least direct gap, at Γ, is weak: its Kane energy 2|p|²/m is 0.13 eV, as a mean over polarisations. The first transition at that point whose mean Kane energy is 1 eV or more lies 0.77 eV higher.", "Some polarisation reaches 1 per μm at 3.27 eV, and at 3.90 eV all of them do, a spread of 0.63 eV. The first polarisation lies along b and the last at 54° from a, 90° apart.", "Up to 10 eV, the mean ε₂, smoothed by 0.1 eV, has peaks of 2.7 at 4.2 eV, 3.1 at 6.0 eV and 2.6 at 8.7 eV.", "Sunlight (AM1.5G) offers 1.1 mA/cm² above the band gap of 3.17 eV, of which a film 500 nm thick on a mirror, with no reflection at its front, absorbs 0.8. With only the radiative loss of a perfect absorber with that gap, a film's efficiency would be 2.0%.", "The remaining notes are on the crystal's structure and ground state.", "The crystal's relaxation moved far from the starting structure.", "The magnetic order is undecided, since the lowest states are too close to rank with confidence."]}, "run_times": {"this_property": ["HSE06 single point with band energies (26 atoms, 15 k-points, bands at 5 k-points, spin-polarised): 82 s on 16 vCPUs (AMD EPYC).", "PBEsol+U single point (26 atoms, 9 k-points, spin-polarised): 22 s on 4 vCPUs (AMD EPYC).", "HSE06 single point (26 atoms, 15 k-points, spin-polarised): 52 s on 16 vCPUs (AMD EPYC).", "r²SCAN+U single point with independent-particle optics (26 atoms, 96 k-points, 48-point k-mesh for the optics, 232 bands, k·p interpolation between the k-points, spin-polarised): 2.4 min on 16 vCPUs (AMD EPYC).", "r²SCAN+U single point with independent-particle optics (26 atoms, 96 k-points, 1 k-point for the optics, 57 empty bands, spin-polarised): 2.2 min on 16 vCPUs (AMD EPYC).", "Together these used 1.9 vCPU-hours."]}}